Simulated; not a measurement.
{"formula": "CaBi2Ta2O9", "space_group": "Cmc2_1", "property": "point defect", "of": {"defect": "Bi on Ta's site"}, "method": {"name": "r²SCAN supercell at one k-point, searched from several starting structures in PBEsol, corrected for its size, and set against HSE06's band edges", "program": "VASP 6.6.1, with our DFT code for the band edges and the permittivity, and pydefect 0.10.1 for the correction", "known_error": "This sort of defect wasn't checked systematically, but donors' levels deeper than 0.1 eV were 0.4 eV from measured ones on average, and anion vacancies' 0.6 eV; formation energies were 0.5 eV off for Schottky and Frenkel pairs, nearly all in halides, and a like calculation of neutral oxygen vacancies was 0.8 eV off."}, "notes": ["Charges from +2 to −2 were calculated, in a supercell of 112 atoms whose images lie 11.0 Å apart. There, at one mean-value k-point, away from Γ, VASP relaxed 18 defect structures with PBEsol, and then, with r²SCAN, the best at each charge that the defect held. A relaxation stops, often at its first step in the second functional, once it is predicted to gain under 4 meV more in the first or 8 meV in the second, and that gain is counted. One that runs out of steps may have up to 50 meV left. The size correction (after Kumagai and Oba) uses a static permittivity of 55 to 68 by axis.", "An electron that might trap itself beside it wasn't sought. Only the nearest neighbours are listed, so longer bonds may be left out. In such a compound of Bi and Ta, HSE06's gap may be too wide as well as too narrow, and the levels' depths err with it. The edges' error also passes into the formation energies of charged states, and of those with a shallow or localised carrier.", "The remaining notes are on the crystal's structure and ground state.", "With spin–orbit coupling a gap in r²SCAN is usually too narrow, so it needn't be nearer the real one than the gap without."], "caution": "Some of these results are doubtful; see the notes after them.", "structure": {"cell": {"a": 25.101, "b": 5.435, "c": 5.491}, "sites": [["Ca", "4a", 0, 0.2447, 0], ["Bi", "8b", 0.1989, 0.2213, 0.0418], ["Ta", "8b", 0.0815, 0.2525, 0.4659], ["O", "4a", 0, 0.3274, 0.4297], ["O", "8b", 0.0615, 0.0371, 0.7342], ["O", "8b", 0.0858, 0.4483, 0.1515], ["O", "8b", 0.1543, 0.1722, 0.4522], ["O", "8b", 0.251, 0.484, 0.2635]], "relaxed_in": "r²SCAN", "starting_structure": "a measured one from the Crystallography Open Database"}, "values": {"host_band_gap_eV": 4.25, "stable_charges": [0, -2], "transition_levels": [{"charges": "0/-2", "above_valence_band_eV": 2.22, "below_conduction_band_eV": 2.03}], "formation_energy_with_fermi_level_at_valence_band_top_eV": {"0": 0.97, "-1": 3.32, "-2": 5.4}, "formation_energy_with_fermi_level_in_mid_gap_eV": 0.97, "growth_for_these_energies": {"favours_the_defect": "most", "chemical_potentials_from_elements_at_0_K_eV": {"Bi": -1.56, "Ta": -8.94}, "in_equilibrium_with": ["O₂ gas at 1000 K and 1 bar", "solid Bi₂O₃ from the Materials Project", "solid CaBi₂O₄ from the Materials Project"]}, "opposite_growth": {"chemical_potentials_from_elements_at_0_K_eV": {"Bi": 0.0, "Ta": -5.38}, "in_equilibrium_with": ["elemental Bi", "solid BiTaO₄ from the Materials Project", "solid CaTa₂O₆ from the Materials Project"], "adds_to_formation_energy_eV": 2.0}, "capture_of_a_carrier": {"charge_before": -1, "captures": "electron", "zero_phonon_line_eV": 2.17, "relaxation_energy_eV": 0.87, "mean_phonon_energy_meV": 76, "huang_rhys_factor": 11.5, "classical_barrier_to_nonradiative_capture_eV": 0.48, "emission_peak_if_radiative_eV": 1.29, "emission_width_at_300_K_eV": 0.64}}, "ground_state": {"method": "r²SCAN", "program": "our DFT code", "energy_above_hull_meV_per_atom": 0, "magnetic_order": "none"}, "notes_on_the_results": {"notes": ["Aligned by the mean electrostatic potential, HSE06's valence-band top lies 0.54 eV below r²SCAN's, and its conduction-band bottom 0.28 eV above r²SCAN's, whose gap is 3.43 eV with the supercell's settings. These values leave out spin–orbit coupling, which narrows the ground state's gap by 0.15 eV. Unless it is said below, a deep level stays put while those edges move, so its depth changes by that edge's shift.", "The level (0/−2) takes more than one electron at once (negative U), and there the charge −1 lies 0.13 eV higher.", "At a charge of 0, it has 6 O at 2.04 to 2.14 Å, where Ta had 6 O at 1.88 to 2.10 Å. At a charge of −2, it has 6 O at 2.19 to 2.45 Å, where Ta had 6 O at 1.88 to 2.10 Å. At a charge of +1 the defect has the localised hole. 26% of its orbital is on one Bi, with 54% in all on five O nearby. The Bi's 6 bonds to O, of 2.20 to 2.52 Å, shorten by between 0.05 and 0.15 Å.", "At a charge of +2 it or the atoms near it can rearrange, but the best such structure that was found misses being stable by 0.51 eV where it comes nearest: it has 6 O at 2.03 to 2.23 Å, where Ta had 6 O at 1.88 to 2.10 Å, and one O atom has moved 1.5 Å off its site, and two O have formed a bond of 1.55 Å.", "At a charge of −1 the defect can capture an electron from the conduction-band bottom, which frees 2.17 eV. The atoms then move, by 2.1 amu^½ Å in mass-weighted distance, and give 0.87 eV to phonons, so the emission peaks at 1.29 eV. Of that relaxation, 0.30 eV is the correction for the cell's size, mostly for the ions' polarisation beyond it. The motion and its forces are only those within the cell. By the forces that set off that motion, the phonons' mean energy is 76 meV, and so the Huang–Rhys factor is 11. That makes the band 0.61 eV wide at half its height in the cold, and 0.64 eV at 300 K. The two states' parabolas cross 0.48 eV up, which is the classical barrier to capture without light. Any error in HSE06's gap passes into these energies. This capture is at the level (−1/−2), 2.09 eV above the valence-band top and 2.17 eV below the conduction-band bottom. That isn't among the levels above, since the state at a charge of −1 misses being stable by 0.13 eV where it comes nearest. In that state, with one unpaired electron and 62% of the atoms' spin on three O and one Bi, it has 6 O at 2.14 to 2.29 Å, where Ta had 6 O at 1.88 to 2.10 Å. Stiff modes rule the phonons' mean energy, so the Huang–Rhys factor is a lower bound. In our tests in GaN, this method's emission peaks were 0.15 to 0.9 eV too low.", "A hole traps itself beside it by 0.56 eV, and in the perfect crystal by 0.53 eV, so the defect hardly binds it, and the energy and levels at a charge of +1 aren't counted.", "These numbers aren't settled, and are only for information. With the Fermi level at the valence-band top, the formation energy came out at 0.92 eV at a charge of +2 and 0.41 eV at +1. A localised carrier's energy is from an orbital of the distorted cell without it, and moves with its band edge from r²SCAN to HSE06. Counted from the valence-band top, the runs put the level (+1/0) at 0.56 eV.", "O₂ is taken as no richer than at 1000 K and 1 bar, and all else is at 0 K. With the Fermi level less than 1.55 eV below the conduction-band bottom its energy is below zero, so it would form until it had pushed the Fermi level back.", "The remaining notes are on the crystal's structure and ground state.", "Learned potentials relaxed some other structures of this formula and put them higher, and DFT didn't calculate them, so one may still be lower.", "Without spin–orbit coupling, a wide gap in r²SCAN of an oxide of Bi is typically within about 10% of the measured edge of absorption."]}, "run_times": {"this_property": ["Our DFT code, r²SCAN single point (28 atoms, 36 k-points): 22 s on 4 vCPUs (AMD EPYC).", "Our DFT code, HSE06 single point with band energies (28 atoms, 20 k-points, bands at 2 k-points): 2.3 min on 16 vCPUs (AMD EPYC).", "Our DFT code, r²SCAN single point with band energies (28 atoms, 72 k-points, bands at 4 k-points): 21 s on 16 vCPUs (AMD EPYC).", "Our DFT code, r²SCAN DFPT Γ-point phonons, permittivity and Born charges with their ground state (28 atoms, 36 k-points, further k-points of its own for the field's response): 5.5 min on 4 vCPUs (Intel Xeon 6975P-C).", "Our DFT code, r²SCAN DFPT Γ-point phonons with their ground state (28 atoms, 100 k-points): 2.7 min on 16 vCPUs (AMD EPYC).", "pydefect, finite-size charge corrections, 27 runs: 2 to 8 s each on 4 vCPUs (AMD EPYC), summing to 86 s.", "Its runs, timed or not, include those on the perfect crystal, and any on an element, but not those behind its hull of competing phases."]}}